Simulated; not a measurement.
{"formula": "Cs4AgCa3F12", "space_group": "Im-3m", "property": "relaxed structure and formation energy", "method": {"name": "r²SCAN", "program": "dft", "known_error": "On oxides and halides in our tests, it missed measured formation enthalpies by 0.07 eV per atom and volumes by 1% on average. Its competing phases and elements may have used any of our builds. Put on one zero, their energies agreed within 0.13 meV per atom in nine of ten, but about one magnetic run in fifty ended in another state."}, "notes": ["A learned potential took the relaxation's first steps, and DFT finished it. No distortion of lower symmetry was looked for, except any that an order of spins or orbitals brings, so the crystal may be unstable against one.", "The hull is built from a list of measured and predicted phases of these elements, in the same method. Most of those were relaxed by a learned potential and then loosely by DFT, which in a few left the potential's cell as it was.", "In our tests the cohesive energies of 22 transition metals missed by 0.4 eV per atom on average, and a compound carries its elements' errors in proportion.", "A label such as F1 counts that element's sites, in the structure's order.", "The formation energy is relative to bcc Cs, fcc Ag, fcc Ca and F₂ molecules.", "Our list of phases has no other structure of this formula, so none was compared.", "r²SCAN can choose the wrong magnetic order, or give one to a crystal that really has none."], "caution": "Some of these results are doubtful; see the notes after them.", "structure": {"cell": {"a": 9.007}, "sites": [["Cs", "8c", 0.25, 0.25, 0.25], ["Ag", "2a", 0, 0, 0], ["Ca", "6b", 0, 0.5, 0.5], ["F", "12d", 0.25, 0, 0.5], ["F", "12e", 0.2485, 0, 0]], "relaxed_in": "r²SCAN", "before_relaxation": {"source": "a calculated one from the Alexandria database", "space_group": "Im-3m", "cell": {"a": 9.135}, "sites": [["Cs", "8c", 0.25, 0.25, 0.25], ["Ag", "2a", 0, 0, 0], ["Ca", "6b", 0, 0.5, 0.5], ["F", "12d", 0.25, 0, 0.5], ["F", "12e", 0.2501, 0, 0]]}}, "values": {"formation_energy_eV_per_atom": -3.303, "energy_above_hull_meV_per_atom": 24, "cohesive_energy_eV_per_atom": 4.42, "band_gap_eV": 0.62, "density_g_per_cm3": 4.49, "volume_Å3_per_atom": 18.27, "magnetic_order": "antiferromagnetic", "kind_of_order_is_decided_in_this_method": true, "net_moment_μB_per_formula_unit": 0.0, "dimensions_of_bonding": 3, "is_polar": false, "nearest_neighbours_Å": {"Ag–F": 2.24, "Ca–F": 2.25, "Cs–F": 3.18}, "neighbours": {"Cs": "12 F at 3.18 Å [CsF₁₂ cuboctahedron]", "Ag": "6 F at 2.24 Å [AgF₆ octahedron]", "Ca": "6 F (4 at 2.25 and 2 at 2.26 Å) [CaF₆ octahedron]", "F1": "2 Ca at 2.25 Å (180° apart) and 4 Cs at 3.18 Å", "F2": "1 Ag at 2.24 Å, 1 Ca at 2.26 Å and 4 Cs at 3.18 Å"}, "shortest_distances_of_other_pairs_Å": {"Cs–Ag": 3.9, "Cs–Ca": 3.9}, "lowest_mixture_of_other_formulas": [{"formula": "CsCaF3", "space_group": "Pm-3m", "share_of_atoms": 0.75, "formation_energy_eV_per_atom": -3.74, "structure_is_from": "the Materials Project"}, {"formula": "CsAgF3", "space_group": "I4/mcm", "share_of_atoms": 0.25, "formation_energy_eV_per_atom": -2.085, "structure_is_from": "the Materials Project"}], "energy_above_that_mixture_meV_per_atom": 24}, "notes_on_the_results": {"notes": ["Through its 6 F, Ag shares corners with 6 Ca. Through its 6 F, Ca shares corners with 2 Ag and 4 Ca (Ca–F–Ca 180°). That count leaves out Cs.", "The spins lie 7.8 Å or more apart and hardly couple, so they would be paramagnetic at all but the lowest temperatures.", "A distortion to a lower symmetry strains the crystal by up to 1.6% and shifts atoms by up to 0.09 Å, which is averaged out in the structure that is given. Before that averaging, Ag has 6 F (2 at 2.11 and 4 at 2.30 Å).", "Whether the band gap is direct is left open, since the calculated cell, of 40 atoms, is nearly 8 copies of a smaller one, whose bands it folds together.", "Without a U, the gap in r²SCAN of a compound with moments on an open d shell can be several times too narrow."]}, "run_times": {"relaxation_and_ground_state": ["The learned potential PET-MAD, first guess at the structure, which DFT may not use (20 atoms): 12 s on 4 vCPUs (Intel Xeon).", "r²SCAN single point, 10 runs: from 17 s (20 atoms, 3×3×3 k-mesh, spin-polarised) to 75 s (40 atoms, 16 k-points, spin-polarised, light settings) on 4 vCPUs (Intel Xeon), summing to 4.7 min.", "r²SCAN single point, 6 runs (spin-polarised): from 6 s (40 atoms, 32 k-points, light settings) to 27 s (20 atoms, 7×7×7 k-mesh) on 16 vCPUs, summing to 1.8 min.", "r²SCAN relaxation, 2 runs (20 atoms, 5×5×5 k-mesh, spin-polarised): 13 s (5 steps) and 14 s (8 steps) on 16 vCPUs.", "r²SCAN single point with band energies, 2 runs (40 atoms, 63 k-points, spin-polarised): 83 s (bands at 73 k-points) and 2.4 min (bands at 49 k-points) on 16 vCPUs (Intel Xeon).", "Together these used 1.9 vCPU-hours."]}}